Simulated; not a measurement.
{"formula": "Tc4Si7", "space_group": "P-4c2", "property": "band gap under pressure", "method": {"name": "r²SCAN, from cells of slightly less and more volume with the shape and atoms relaxed, at 0 K", "program": "dft", "known_error": "In our tests of r²SCAN on nine mostly stiff crystals without moments, the gap's dE/d ln V was on average 1.0 eV from the measured one and its dE/dP 7 meV per GPa, though a soft crystal's error per GPa can be many times that."}, "notes": ["The remaining notes are on the crystal's structure and ground state.", "The crystal lies 13 meV per atom above another structure of this formula, one built by analogy with a form of Re₄Si₇, in space group Cm.", "A real form can lie above another if it is made at high pressure or temperature. DFT can also misrank two forms, as r²SCAN puts rutile above anatase, and hcp Co above bcc.", "In an intermetallic compound, boride, carbide or silicide of a transition metal, the gap in r²SCAN can be too wide as well as too narrow."], "caution": "Some of these results are doubtful; see the notes after them.", "structure": {"cell": {"a": 5.74, "c": 18.032}, "sites": [["Tc", "2a", 0, 0, 0.25], ["Tc", "2c", 0, 0, 0], ["Tc", "4h", 0.5, 0.5, 0.1306], ["Tc", "4i", 0, 0.5, 0.0647], ["Tc", "4i", 0, 0.5, 0.3077], ["Si", "4e", 0.3408, 0.3408, 0.25], ["Si", "8j", 0.1517, 0.1903, 0.3845], ["Si", "8j", 0.1535, 0.3298, 0.6839], ["Si", "8j", 0.2246, 0.3482, 0.959]], "relaxed_in": "r²SCAN", "starting_structure": "a calculated one from the Materials Project"}, "values": {"gap_slope_with_pressure_meV_per_GPa": 2.0, "gap_slope_with_log_volume_eV": -0.43, "least_direct_gap_slope_with_log_volume_eV": -1.82, "hydrostatic_bulk_modulus_GPa": 219}, "ground_state": {"method": "r²SCAN", "program": "dft", "energy_above_hull_meV_per_atom": 13, "band_gap_eV": 1.18, "magnetic_order": "none"}, "notes_on_the_results": {"notes": ["With 2% less and more volume (steps of 0.02 in ln V), and the shape and atoms relaxed, the pressure changes by +4.57 and −4.18 GPa, which is a bulk modulus of 219 GPa. Each 1% of volume changes a by 0.34% and c by 0.33%.", "The r²SCAN gap changes by +7 meV when squeezed and by −10 meV when stretched, so dE/d ln V is −0.43 eV and dE/dP is 2.0 meV per GPa.", "The least direct gap changes by +36 meV when squeezed and by −37 meV when stretched, so its dE/d ln V is −1.82 eV and its dE/dP is 8.3 meV per GPa.", "Its elastic constants didn't settle whether the structure is mechanically stable, and these results are for it with its symmetry kept.", "A slope of under 1 eV in the volume is within the method's error, so even its sign is unsure."]}, "run_times": {"this_property": ["r²SCAN relaxation in a fixed cell, 5 runs (44 atoms, 64 k-points): from 27 s (3 steps) to 50 s (4 steps) on 16 vCPUs (AMD EPYC), summing to 3.2 min.", "r²SCAN single point with band energies, 3 runs (44 atoms, 16 k-points, bands at 18 k-points): 15 to 20 s each on 16 vCPUs (AMD EPYC), summing to 53 s.", "Together these used 66 vCPU-minutes."]}}